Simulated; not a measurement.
{"formula": "Ti3Si", "space_group": "P6_3/mmc", "property": "plasma frequency and Fermi velocity", "method": {"name": "r²SCAN", "program": "The DFT code and BoltzTraP2 26.3.1", "known_error": "In our tests on 28 metals, its plasma frequencies missed the measured ones by 13% in the median and were mostly too high, most of all in the magnets Fe and FeSn, at 1.7 and 2.6 times the measured."}, "notes": ["BoltzTraP2 interpolated the bands from 5800 irreducible k-points. The sums over the Fermi surface are at 300 K, without spin–orbit coupling. The plasma frequency is Drude's, unscreened. All electrons are taken to have one mean free path λ, which isn't calculated. Correlations that make electrons heavier are left out."], "structure": {"cell": {"a": 5.629, "c": 4.503}, "sites": [["Ti", "6h", 0.828, 0.656, 0.25], ["Si", "2c", "1/3", "2/3", 0.25]], "relaxed_in": "r²SCAN", "starting_structure": "a calculated one from the Materials Project"}, "values": {"plasma_frequency_eV": 2.83, "rms_fermi_velocity_1e5_m_per_s": 2.37, "resistivity_times_mean_free_path_1e-16_ohm_m2": 15.9, "lowest_plasma_frequency_eV": 2.51, "highest_plasma_frequency_eV": 3.38, "resistivity_times_mean_free_path_along_best_axis_1e-16_ohm_m2": 11.7, "resistivity_times_mean_free_path_along_worst_axis_1e-16_ohm_m2": 19.3}, "ground_state": {"method": "r²SCAN", "program": "dft", "energy_above_hull_meV_per_atom": 59, "magnetic_order": "none"}, "notes_on_the_results": {"notes": ["The plasma frequency is 2.51 eV in the ab plane and 3.38 along c, with a root mean square of 2.83. On their own k-mesh, these sums have 0.85 states per eV and atom at the Fermi level.", "The resistivity times λ is 19.3 × 10⁻¹⁶ Ω m² in the ab plane and 11.7 along c, with a harmonic mean of 15.9.", "The remaining notes are on the crystal's structure and ground state.", "Another structure of this formula, one from the Materials Project in space group P4_2/n, lies 51 meV per atom below the crystal."]}, "run_times": {"this_property": ["r²SCAN single point with band energies, 14 runs (8 atoms, 441 k-points): from 7 s (bands at 152 k-points) to 68 s (bands at 1,934 k-points) on 4 vCPUs, summing to 5.8 min.", "BoltzTraP2, band interpolation and Boltzmann transport, 5 runs (8 atoms, 7 bands): from 4 s (60 irreducible k-points) to 75 s (2,142 irreducible k-points) on 4 vCPUs (Intel Xeon), summing to 1.7 min.", "BoltzTraP2, band interpolation and Boltzmann transport (8 atoms, 7 bands, 5,800 irreducible k-points): 3.9 min on 32 vCPUs (AMD EPYC).", "Together these used 2.6 vCPU-hours."]}}